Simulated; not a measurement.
{"formula": "Sr2Cu2US5", "space_group": "C2/m", "property": "effective masses", "method": {"name": "r²SCAN without spin–orbit coupling or phonons, as the bare bands' conductivity masses, averaged over each edge's carriers at 300 K", "program": "The DFT code and BoltzTraP2 26.3.1"}, "notes": ["A carrier's mass is the harmonic mean over directions.", "The distance to the next band is the least at one k-point, among the states within 0.1 eV of the edge.", "A density-of-states mass is that of one band with both spins which would hold as many carriers.", "The moments are held in their order, which a real crystal may have lost at 300 K. Another order, even of nearly the same energy, can halve or double a heavy mass.", "Values are capped at 50 mₑ. A heavier mass is only rough, and the interpolation's noise can make it far too light.", "In reality an actinide's 5f bands are much changed by spin–orbit coupling and by correlation, which are left out, so the figures for any edge that is made of them are only a rough guide.", "Coordinates of k are in the reciprocal axes of the conventional cell.", "The remaining notes are on the crystal's structure and ground state.", "A partly filled 5f shell has several states in r²SCAN, and a calculation can end in one that is up to 0.1 eV per atom above the lowest, with another gap and another ranking of the magnetic orders.", "The ground state's moments on uranium are the spins alone, without the orbital moments that spin–orbit coupling brings. The real moments on uranium, and their order, may be quite different, or they may vanish.", "r²SCAN puts the filled 5f levels of uranium too high and the empty ones too low, so the real gap may be much wider than r²SCAN's.", "The ground state's two gaps alone don't show whether spin–orbit coupling has inverted the bands.", "With spin–orbit coupling a gap in r²SCAN is usually too narrow, unless the bands are inverted, so it needn't be nearer the real one than the gap without.", "r²SCAN can choose the wrong magnetic order, or give one to a crystal that really has none."], "caution": "Some of these results are doubtful; see the notes after them.", "structure": {"cell": {"a": 13.061, "b": 3.981, "c": 9.323, "beta": 116.04}, "sites": [["Sr", "4i", 0.1712, 0, 0.6996], ["Cu", "4i", 0.4408, 0, 0.6991], ["U", "2a", 0, 0, 0], ["S", "2d", 0, 0.5, 0.5], ["S", "4i", 0.1551, 0, 0.3065], ["S", "4i", 0.3842, 0, 0.0729]], "relaxed_in": "r²SCAN", "starting_structure": "a calculated one from the Materials Project"}, "values": {"electron_mass_mₑ": 3.7, "electron_masses_by_direction_mₑ": {"at 20° from the normal to the ab plane": 2.2, "along b": 3.9, "at 20° from a": 8.7}, "electron_density_of_states_mass_mₑ": 4.8, "effective_density_of_conduction_states_at_300_K_per_cm3": 2.6e+20, "conduction_bottom_at": "near k = (0.21, 0.44, 0.17)", "distance_to_the_next_conduction_band_of_its_spin_eV": 0.02, "distance_to_the_conduction_bottom_of_the_other_spin_eV": 0.41, "hole_mass_mₑ": 4.4, "hole_masses_by_direction_mₑ": {"along b": 1.5, "at 7° from c": "over 50", "at 7° from the normal to the bc plane": "over 50"}, "hole_density_of_states_mass_mₑ": 5.8, "effective_density_of_valence_states_at_300_K_per_cm3": 3.5e+20, "valence_top_at": "Γ", "distance_to_the_next_valence_band_of_its_spin_eV": 0.04, "distance_to_the_valence_top_of_the_other_spin_eV": 0.33}, "ground_state": {"method": "r²SCAN", "program": "dft", "energy_above_hull_meV_per_atom": 0, "magnetic_order": "ferromagnetic", "kind_of_order_is_decided_in_this_method": false}, "notes_on_the_results": {"notes": ["Spin–orbit coupling, which is left out, takes much of r²SCAN's gap, so the real masses may be far from these, and even several times lighter.", "Holes, whose edge lies at Γ: 1.51 mₑ along b, 55 at 7° from c and 270 at 7° from the normal to the bc plane, with a harmonic mean of 4.40. Their density-of-states mass, that of one band with both spins which would hold as many carriers as all their valleys do, is 5.76 mₑ. At the edge's own wavevector, the next band of its spin lies 0.10 eV lower. Among the states within 0.1 eV of the edge, that vertical distance falls to about 0.04 eV. The other spin's edge lies about 0.33 eV lower.", "HSE06 puts the conduction bottom at zone-boundary point k = (1, 0, 0), so the electrons' masses may differ from these.", "HSE06 puts the valence top in the other spin, so the holes' masses may differ from these.", "The gap of these bands, 0.72 eV, is well under HSE06's, 1.67, so their edges may be other states than the real ones, or have other shapes.", "The remaining notes are on the crystal's structure and ground state.", "The magnetic order is undecided, since the lowest states are too close to rank with confidence."], "on_the_method": {"known_error": "We have no test on magnets or on bands as narrow as its electrons' and holes', whose masses depend strongly on the functional, and whose real carriers often hop as small polarons."}}, "run_times": {"this_property": ["r²SCAN single point with band energies, 6 runs (10 atoms, 216 k-points, spin-polarised): from 45 s (bands at 1 k-point) to 72 s (bands at 286 k-points) on 16 vCPUs (AMD EPYC), summing to 6.0 min.", "BoltzTraP2, band interpolation and Boltzmann transport (10 atoms, 11 bands, 597 irreducible k-points): 11 s on 4 vCPUs (AMD EPYC).", "Together these used 96 vCPU-minutes."]}}